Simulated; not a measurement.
{"fragment": "HF", "formula": "HF", "face": "C49-TiSi₂(021)", "about": "Part of a network of reactions for the thermal atomic layer deposition of TiSi2 on itself. The slab was cut from the crystal at rev-vdW-DF2's lattice (a = 3.537, b = 13.585, c = 3.572 Å), and is 8.6 Å thick, with its lowest 56% of atoms held and Si outermost. In rev-vdW-DF2 it had the lowest surface energy, by only 0.1%, of 34 endings of 9 low-index faces that aren't polar, each in its smallest cell, at chemical potentials midway between those of the film's equilibria with its two neighbouring solids. In rev-vdW-DF2's tests of this slab with Cl, CO and an adatom, a finer k-mesh than the energies' moved an energy of adsorption by up to 0.010 eV (0.7%), a wider cell (where the site was the same) by 0.01 eV (0.8%), and more held layers by 0.04 eV (3.3%), where the percentages are of those energies' mean size. By rev-vdW-DF2's static energies this ending would take up more Si even at the film's Si-poor limit, so a lone fragment here binds to a face that would probably be partly covered. The solid TiSi2 of a cycle's reactions is the usual form, against which this one's static energy is -0.015 eV an atom in rev-vdW-DF2. The film is taken to be this form of the crystal, though it may grow in another, or be amorphous.", "method": "Plane-wave PAW DFT. rev-vdW-DF2 made the structures and vibrations, from starts that learned potentials proposed, and r²SCAN+rVV10, optB88-vdW and RPBE are single points on those structures. optB88-vdW is close kin to rev-vdW-DF2, so their agreement shows little, and RPBE has no dispersion, so it binds large fragments too weakly. A star marks what is adsorbed. Each fragment is alone in its cell on a clean face, where a film that grows is crowded and rough. Energies are electronic, with no zero-point energy unless they say so. The slab is Ti30Si60, with its lowest 50 atoms held, in a cell of 1.36 nm² by 25 Å, with a dipole correction. Its k-mesh is 2×2 shifted for structures and 3×3 for energies, which are extrapolated from a Gaussian smearing of 0.2 eV. Each energy had a search for lower electronic states. rev-vdW-DF2's also tested for a magnet, and the other methods have spin only where it found one. Free molecules and solids were relaxed in rev-vdW-DF2 too, in cells and meshes of their own, and each method has one cutoff for them and the slab. Atoms count as bonded within 1.22 times the sum of their covalent radii plus 0.1 Å, and hollows of different stacking aren't told apart. Wavenumbers are with the slab held still, so by the reduced mass the stretch of a bond to one of its atoms is too low, by up to about half where that atom is much the lighter.", "search": "The learned potential PET-MAD relaxed 32 starts, which were made by docking it at random sites. It then tried 16 changes to the lowest. Another learned potential relaxed 48 more starts. DFT relaxed 5 of the proposed structures.", "known_errors": ["Against 9 binding energies of H, O and small molecules on Ru, Rh and Ir, derived from measurements, the mean absolute error was 0.33 eV (29% of the mean size) in rev-vdW-DF2, 0.49 (43%) in r²SCAN+rVV10, 0.33 (29%) in optB88-vdW and 0.29 (25%) in RPBE. In rev-vdW-DF2, all of them were too strong. RPBE's error is mostly that of NH₃ and two alkanes, which it binds too weakly or not at all. In rev-vdW-DF2, 7 differences between them of over 0.2 eV (0.61 on average) were 25% off, and 100% had the right sign. So rev-vdW-DF2 missed our pass mark (0.2 eV and 25%, with differences under 50% off and 85% right in sign). Trends between faces are barely tested. No measured case had a halogen, a precursor or a large ligand, or was on Mo or a compound.", "A random 75 early fragments were searched again, about three times as hard and from another seed. In rev-vdW-DF2 that found a state over 0.1 eV lower (3% of a mean formation energy) in 6 of them, by at most 0.8 eV. The larger ones among them had had about 50 to 65 starts on PET-MAD, where later ones have 112."], "first_starts_that_became_something_else_on_PET-MAD": {"F* + H*": 1}, "adsorption_energy_eV": {"reaction": "HF(g) → HF*", "rev-vdW-DF2": -0.25, "r²SCAN+rVV10": -0.26, "optB88-vdW": -0.27, "RPBE": -0.08, "range": "0.19 eV, 88% of their mean size (0.02 eV without RPBE)", "signs": "agree"}, "desorption": {"about": "Whole, by detailed balance with an ideal gas, assuming that every collision sticks with no barrier, on 15 sites a nm². It may react sooner. The adsorbate's atoms vibrate harmonically on a rigid slab, with imaginary modes and those under 50 cm⁻¹ raised to that, which understates the entropy of what is loosely bound.", "°C": [200, 300, 400], "rev-vdW-DF2_zero_point_change_on_adsorbing_eV": 0.03, "free_energy_of_adsorption_at_10_Pa_eV": {"rev-vdW-DF2": [0.7, 0.89, 1.08], "r²SCAN+rVV10": [0.68, 0.87, 1.06], "optB88-vdW": [0.68, 0.87, 1.06], "RPBE": [0.87, 1.06, 1.24]}, "log10_rate_constant_per_s": {"rev-vdW-DF2": [11.7, 12.0, 12.3], "r²SCAN+rVV10": [11.5, 11.9, 12.1], "optB88-vdW": [11.5, 11.9, 12.1], "RPBE": [13.5, 13.5, 13.5], "range": [2.0, 1.6, 1.4], "range_without_RPBE": [0.2, 0.1, 0.2]}}, "in_rev-vdW-DF2": {"bonded": "no bond to the slab", "bonds_to_the_slab_Å": "none, and the nearest contact is 2.38 Å", "own_bonds_Å": {"F1–H2": 0.96}, "bader_charge_e": -0.11, "bader_charges_e": {"F1": -0.74, "H2": 0.62}, "work_function_eV": {"clean": 4.95, "with_it": 5.25}, "largest_move_of_a_slab_atom_Å": 0.04, "wavenumbers_cm-1": "38 41 101 419 492 3348", "poses_and_their_eV_above_it_on_the_structures_mesh": [["no bond to the slab", 0.0], ["no bond to the slab", 0.06]], "structure_Å": "F1 0.00 0.00 2.21; H2 -0.49 -0.56 1.61"}, "run_times": ["a search for a fragment's poses with the learned potential PET-MAD (92 atoms): 132 s on 16 vCPUs (Intel Xeon).", "relaxations with a learned potential, and not DFT (92 atoms): 8 s on one shared H100.", "rev-vdW-DF2 relaxation of a slab, 6 runs (90 to 92 atoms): 52 to 344 s each on 16 vCPUs (AMD EPYC, Intel Xeon).", "rev-vdW-DF2 single point on a slab, with a search for lower electronic states, 3 runs (90 to 92 atoms): 31 to 283 s each on 16 vCPUs (AMD EPYC, Intel Xeon).", "r²SCAN+rVV10 single point on a slab, with a search for lower electronic states, 2 runs (90 to 92 atoms): 119 to 232 s each on 16 vCPUs (AMD EPYC, Intel Xeon).", "optB88-vdW single point on a slab, with a search for lower electronic states, 2 runs (90 to 92 atoms): 33 to 64 s each on 16 vCPUs (AMD EPYC).", "RPBE single point on a slab, with a search for lower electronic states, 2 runs (90 to 92 atoms): 44 to 158 s each on 16 vCPUs (AMD EPYC, Intel Xeon).", "rev-vdW-DF2 force constants of an adsorbate by finite differences in the DFT code (92 atoms): 187 s on 16 vCPUs (AMD EPYC)."]}